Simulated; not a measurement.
{"formula": "Rb3Sr2PuO6", "space_group": "C2/m", "property": "magnetic ordering temperature, exchange couplings and magnons", "method": {"name": "r²SCAN+U (U = 1 eV on Pu) fit to collinear orders' energies, with a classical Monte Carlo", "program": "The DFT code and UppASD 6.0.2", "known_error": "Our tests had too few crystals with such spins to give its error."}, "notes": ["These values belong to the calculated collinear order, which may well not be the real one, and another order would have others.", "The couplings are from the energies of collinear orders, with the relaxed crystal held. 10 runs were made, in cells of up to 24 atoms. The k-meshes have 24 to 32 points.", "The Curie–Weiss temperature is much rougher than an ordering temperature, and can have the wrong sign where couplings compete.", "With the same couplings, quantum spins S would have mean-field and Curie–Weiss temperatures (S + 1)/S times as large as these classical ones.", "With a U the couplings and magnons may still be too strong. Classical spins order too low, which can hide that in the temperature.", "The remaining notes are on the crystal's structure and ground state.", "r²SCAN+U can choose the wrong magnetic order, or give one to a crystal that really has none."], "caution": "Some of these results are doubtful; see the notes after them.", "structure": {"cell": {"a": 6.311, "b": 10.914, "c": 6.816, "beta": 107.95}, "sites": [["Rb", "2a", 0, 0, 0], ["Rb", "4g", 0, 0.3303, 0], ["Sr", "4h", 0, 0.1665, 0.5], ["Pu", "2d", 0, 0.5, 0.5], ["O", "4i", 0.272, 0, 0.6845], ["O", "8j", 0.206, 0.3551, 0.6827]], "relaxed_in": "r²SCAN+U (U = 1 eV on Pu)", "starting_structure": "a calculated one from the Alexandria database"}, "values": {"curie_temperature_K": null}, "ground_state": {"method": "r²SCAN+U", "program": "dft", "energy_above_hull_meV_per_atom": 0, "magnetic_order": "ferromagnetic", "kind_of_order_is_decided_in_this_method": false}, "notes_on_the_results": {"notes": ["Because of the f moments of Pu, none of the figures below is given as a value.", "They are fitted to E = −Σ J e·e over pairs of unit vectors, so a positive J favours parallel spins. There are 5 couplings, out to 8.5 Å, which take in those of longer bonds. They have as many terms as there are energies, so nothing tests the fit. The spins are Pu 3.0 μB, by the orders' net moments. Spin–orbit coupling is left out, and the functional describes the f moments of Pu badly, so what follows may be far from the truth. One of the orders lies 0.15 meV per spin below the calculated order.", "The chief couplings in meV, each with the first atom's number of such neighbours: Pu–Pu −0.02 (6 at 6.31 Å), 0.00 (2 at 6.82 Å), −0.02 (2 at 7.73 Å), +0.02 (4 at 8.54 Å).", "All of one atom's couplings add up to: Pu −0.13 meV.", "Cooled in UppASD, the model ends in a spiral with a period of about 8.4 Å, 0.15 meV per spin below this order. In that state the Pu–Pu pairs at 6.31 Å that are parallel in this order have a mean cosine of −0.44, and the Pu–Pu pairs at 7.73 Å that are parallel in this order have a mean cosine of −0.89.", "In a classical Monte Carlo (UppASD) the cooled state orders at 0.43 K, against 0.66 K in mean field. That state isn't the collinear order that was calculated. The Curie–Weiss temperature is −0.51 K for these classical spins.", "The remaining notes are on the crystal's structure and ground state.", "The ground state's moments on plutonium are the spins alone, without the orbital moments that spin–orbit coupling brings. The real moments on plutonium, and their order, may be quite different, or they may vanish.", "The magnetic order is undecided, since the lowest states are too close to rank with confidence.", "The gap depends on the order: in r²SCAN+U and on the same k-points, another state, with opposed spins and no net moment, has a gap that is 0.07 eV wider."]}, "run_times": {"this_property": ["r²SCAN+U single point, 10 runs (24 atoms, spin-polarised): from 23 s to 51 s (both of those: 24 k-points) on 16 vCPUs, summing to 5.5 min.", "UppASD, classical Heisenberg Monte Carlo temperature scan with the model's ground state (1 spin and 7 couplings per cell, supercells of some thousands of spins): 3.0 min on 16 vCPUs (AMD EPYC).", "Together these used 2.2 vCPU-hours."]}}